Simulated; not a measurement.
{"formula": "CsTmZnTe3", "space_group": "Cmcm", "property": "point defect", "of": {"defect": "Cs vacancy"}, "method": {"name": "DD-RSH-CAM supercell at one k-point, with the atoms held where r²SCAN+rVV10 left them after a search in PBEsol, and corrected for its size", "program": "VASP 6.6.1, with our DFT code for the band gap and the permittivities, and pydefect 0.10.1 for the correction", "known_error": "This sort of defect wasn't checked systematically, but donors' levels deeper than 0.1 eV were 0.4 eV from measured ones on average, and anion vacancies' 0.2 eV."}, "notes": ["Charges from +1 to −1 were calculated, in a supercell of 48 atoms whose images lie 10.6 Å apart. There, at one mean-value k-point, away from Γ, VASP relaxed five defect structures with PBEsol, and then, with r²SCAN+rVV10, the best at each charge that the defect held. A relaxation stops, often at its first step in the second functional, once it is predicted to gain under 4 meV more in the first or 8 meV in the second, and that gain is counted. One that runs out of steps may have up to 50 meV left. The size correction (after Kumagai and Oba) uses a static permittivity of 7.1 to 13.5 by axis.", "A shallow level's depth isn't the hybrid's own, since the model takes its mass and permittivity from the study in r²SCAN.", "The remaining notes are on the crystal's structure and ground state.", "Tm is calculated as trivalent, with its 4f electrons held in the core, so their moment and levels are left out. Its PAW file is pslibrary's, regenerated with an added f projector that was set by agreement with VASP.", "Tm's empty 4f level may really lie below the conduction band, and narrow the gap.", "The gap in r²SCAN+rVV10 is typically 20 to 30% too narrow, by our tests.", "With spin–orbit coupling a gap in r²SCAN+rVV10 is usually too narrow, so it needn't be nearer the real one than the gap without.", "The ground state's values with spin–orbit coupling are our DFT code's without it, plus the changes that VASP finds in r²SCAN, since our DFT code can't add it with our PAW files that hold 4f electrons in the core."], "caution": "Some of these results are doubtful; see the notes after them.", "structure": {"cell": {"a": 4.346, "b": 16.742, "c": 11.509}, "sites": [["Cs", "4c", 0, 0.2549, 0.25], ["Tm", "4a", 0, 0, 0], ["Zn", "4c", 0, 0.5401, 0.25], ["Te", "4c", 0, 0.9419, 0.25], ["Te", "8f", 0, 0.3784, 0.5547]], "relaxed_in": "r²SCAN+rVV10", "starting_structure": "a measured one from the Crystallography Open Database"}, "values": {"host_band_gap_eV": 2.46, "stable_charges": [0, -1], "transition_levels": [{"charges": "0/-1", "above_valence_band_eV": 0.05, "below_conduction_band_eV": 2.41, "kind": "shallow acceptor"}]}, "ground_state": {"method": "r²SCAN+rVV10", "program": "our DFT code", "energy_above_hull_meV_per_atom": 0, "magnetic_order_without_4f_moments": "none"}, "notes_on_the_results": {"notes": ["VASP then ran DD-RSH-CAM on two of the defect's structures and on the perfect cell, with the atoms held. Those are the states that were stable in r²SCAN or might become so, and the hybrid hasn't tested any other charge. The valence-band top is the perfect cell's highest level, moved by r²SCAN's step from its k-point to the true top, and the gap of 2.5 eV is DD-RSH-CAM's by our DFT code. These values leave out spin–orbit coupling, which narrows the ground state's gap by 0.24 eV. The 4f electrons of Tm are held in the core, so any band edge, level or trapping that they would bring is left out. DD-RSH-CAM's share of exact exchange falls from 100% at short range to 16% at long range, which is the inverse of the crystal's electronic permittivity, and is half way between at 0.4 Å.", "As the Fermi level rises through the gap, the defect's charge goes from 0 to −1. (0/−1) is shallow: no deeper state of its hole was found, and a hydrogen-like model with a calculated band mass of 0.39 free-electron masses binds it by roughly 0.046 eV. No positive state was found to be stable in the gap.", "Counting from the valence-band top, the study from r²SCAN+rVV10's energies, in HSE06's gap of 2.1 eV, has (0/−1) shallow, about 0.046 eV from the valence-band top by a hydrogen-like model.", "At a charge of −1, its 8 nearest Te (at first 3.81 to 4.07 Å away) move by under 0.05 Å on average, its 2 nearest Zn (at first 4.20 Å away) move by under 0.05 Å on average, and its 2 nearest Cs (at first 4.35 Å away) move about 0.2 Å inwards.", "In DD-RSH-CAM some of the charge is in a band at a charge of 0, so that state is left out.", "These further numbers aren't settled. A state at a charge of 0 isn't counted, since some of the charge is in a band. If it is counted, then by DD-RSH-CAM's own states, at 0 and −1, (0/−1) lies 0.31 eV above the valence-band top. The energy of so spread a hole depends on the cell. At its one k-point, the perfect crystal's highest filled level lies 0.15 eV below the valence-band top, and the hole gains up to 0.25 eV by exchange with itself.", "The remaining notes are on the crystal's structure and ground state.", "The ground state's band edges weren't searched for again with spin–orbit coupling, so its gap with that may be too wide."]}, "run_times": {"this_property": ["Our DFT code, r²SCAN DFPT permittivity and Born charges with their ground state (12 atoms, 48 k-points, 768-point k-mesh for the field's response in a reduced basis): 4.7 min on 16 vCPUs (AMD EPYC).", "Our DFT code, RPA@r²SCAN dielectric matrix at one q-point with its ground state (12 atoms, 3 k-points, 1,747 empty bands, 150 eV screening cutoff): 87 s on 16 vCPUs (AMD EPYC).", "Our DFT code, DD-RSH-CAM single point (12 atoms, 24 k-points): 72 s on 16 vCPUs (AMD EPYC).", "Our DFT code, DD-RSH-CAM's screened stand-in single point with band energies (12 atoms, 24 k-points, bands at 1 k-point): 2.9 min on 16 vCPUs (Intel Xeon).", "Our DFT code, r²SCAN single point, 2 runs (12 atoms): 7 s (24 k-points) and 13 s (120 k-points) on 4 vCPUs (AMD EPYC).", "Our DFT code, r²SCAN single point with band energies (12 atoms, 24 k-points, bands at 49 k-points): 9 s on 16 vCPUs (Intel Xeon).", "Our DFT code, r²SCAN single point with band energies, 2 runs (12 atoms): 7 s (24 k-points, bands at 8 k-points) and 18 s (81 k-points, bands at 4 k-points) on 4 vCPUs.", "Our DFT code, HSE06 single point with band energies (12 atoms, 24 k-points, bands at 1 k-point): 2.1 min on 16 vCPUs (Intel Xeon).", "Our DFT code, r²SCAN DFPT Γ-point phonons, permittivity and Born charges with their ground state (12 atoms, 48 k-points, 768-point k-mesh for the field's response in a reduced basis): 4.2 min on one H100 GPU.", "pydefect, finite-size charge corrections, 5 runs: 2 to 3 s each on 4 vCPUs (AMD EPYC), summing to 13 s.", "Its runs, timed or not, include those on the perfect crystal, and the semilocal search for the defect's structures."]}}